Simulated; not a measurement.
{"formula": "LiCdMnCl6", "space_group": "P4_2nm", "property": "orbital make-up of the electronic states", "method": {"name": "r²SCAN+U (U = 1.7 eV on Mn), with Löwdin's projections of the states", "program": "our DFT code", "known_error": "In our tests on eleven compounds of Cr to Ni, VASP's U, which acts on other orbitals than our DFT code's, gave the d states 1 to 9 points more of the valence edge, in one made the lowest empty state another band's, and moved the d states' centre up by up to 0.4 eV and the anion's p down by up to 0.6 in the five where those were compared, while another choice of orbitals often changes a share by 10 to 60% of itself."}, "notes": ["Our DFT code projects the states on free atoms' orbitals, made orthogonal by Löwdin's method, and our own script averages over energy, so counts and shares are approximate.", "A shell's centre is the mean energy of the middle 80% of its filled states, over all its element's atoms, and its marks are the means around their 10% and 90% points. Its count includes its share of the bonds, so a formally empty shell has one too.", "In our tests against measurement (in arXiv:1505.05245 and arXiv:2007.11150), r²SCAN put the d states of Zn and Cd 1.6 to 3.2 eV too high.", "Energies are from the valence-band top, and states are counted down to −12 eV, or −17 for Cd 4d and Cl 3p. A shell may have gaps between its marks, so its centre is a mean and needn't be a level. Weight in a distant band can pull a mark far out, and the centre too.", "The U lowers the filled states of the shell that it acts on and raises the empty ones, so these figures depend on its size.", "The shares of the highest filled and the lowest empty state are means over any states that are degenerate with them. Those within 0.3 eV can differ, since a flatter band nearby can outweigh that state.", "The rest of the states lies in shells that aren't named, such as most elements' outer s, or in no orbital, as between the atoms. Most metals' empty p shells aren't projected on, so their neighbours' counts and shares take in part of that weight.", "The remaining notes are on the crystal's structure and ground state.", "In our tests on five chlorides and bromides, the gap in r²SCAN with a U was up to 1.5 eV too narrow.", "r²SCAN+U can choose the wrong magnetic order, or give one to a crystal that really has none."], "caution": "The crystal's structure or ground state is in some doubt; see the notes after the results.", "structure": {"cell": {"a": 6.218, "c": 10.839}, "sites": [["Li", "2a", 0, 0, 0], ["Cd", "2a", 0, 0, 0.3191], ["Mn", "2a", 0, 0, 0.6646], ["Cl", "4c", 0.1805, 0.1805, 0.8203], ["Cl", "4c", 0.1838, 0.1838, 0.5093], ["Cl", "4c", 0.202, 0.202, 0.1548]], "relaxed_in": "r²SCAN+U (U = 1.7 eV on Mn)", "starting_structure": "a calculated one from the Alexandria database"}, "values": {"filled_shells": {"Cd 4d": {"electrons_per_atom": 10.0, "centre_eV": -6.85, "lower_mark_eV": -7.0, "upper_mark_eV": -6.3}, "Mn 3d": {"electrons_per_atom": 5.0, "centre_eV": -3.63, "lower_mark_eV": -4.7, "upper_mark_eV": -1.3}, "Cl 3p": {"electrons_per_atom": 5.6, "centre_eV": -1.78, "lower_mark_eV": -3.8, "upper_mark_eV": -0.5}}, "shares_within_0.3_eV_of_the_valence_band_top_percent": {"Cl 3p": 86, "Mn 3d": 11, "Cd 4d": 2, "the rest": 1}, "shares_within_0.3_eV_of_the_conduction_band_bottom_percent": {"Cl 3p": 59, "Mn 3d": 37, "the rest": 3}, "shares_of_the_highest_filled_state_percent": {"Cl 3p": 80, "Mn 3d": 16, "Cd 4d": 2, "the rest": 1}, "shares_of_the_lowest_empty_state_percent": {"Cl 3p": 58, "Mn 3d": 38, "the rest": 4}}, "ground_state": {"method": "r²SCAN+U", "program": "our DFT code", "energy_above_hull_meV_per_atom": 42, "magnetic_order": "antiferromagnetic", "kind_of_order_is_decided_in_this_method": false}, "notes_on_the_results": {"notes": ["The remaining notes are on the crystal's structure and ground state.", "The magnetic order is undecided, since the lowest states are too close to rank with confidence.", "The gap depends on the order: in r²SCAN+U and on the same k-points, another state, with a net moment of 4.0 μB per formula unit, has a gap that is 0.17 eV narrower.", "The electrons with a U may settle in several states, and this is the lowest that a search found in this cell."]}, "run_times": {"this_property": ["Our DFT code, r²SCAN+U single point with density of states (36 atoms, 45 k-points, 225-point k-mesh for the density of states, spin-polarised): 9.0 min on 16 vCPUs (Intel Xeon)."]}}